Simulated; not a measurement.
{"formula": "AgMnBrCl6", "space_group": "C2", "property": "relaxed structure and formation energy", "method": {"name": "r²SCAN+U+rVV10 (U = 1.7 eV on Mn)", "program": "dft", "known_error": "On oxides and halides with a U in our tests, it missed measured formation enthalpies by 0.03 eV per atom and volumes by 2% on average. Its competing phases and elements may have used any of our builds. Put on one zero, their energies agreed within 0.13 meV per atom in nine of ten, but about one magnetic run in fifty ended in another state."}, "notes": ["A learned potential took the relaxation's first steps, and DFT finished it. No distortion of lower symmetry was looked for, except any that an order of spins or orbitals brings, so the crystal may be unstable against one.", "The hull is built from a list of measured and predicted phases of these elements, in the same method. Most of those were relaxed by a learned potential and then loosely by DFT, which in a few left the potential's cell as it was.", "The energies of the metals with a U, and of O₂, F₂ and Cl₂, each have a shift that is fitted to measured formation enthalpies.", "A label such as Cl1 counts that element's sites, in the structure's order.", "The formation energy is relative to fcc Ag, Mn's fitted energy, solid Br₂ and Cl₂'s fitted energy.", "Our list of phases has no other structure of this formula, so none was compared.", "Its gap is called direct or indirect in the zone of the magnetic cell, which is twice as large as the crystal's primitive cell and folds its bands.", "r²SCAN+U+rVV10 can choose the wrong magnetic order, or give one to a crystal that really has none."], "caution": "Some of these results are doubtful; see the notes after them.", "values": {"formation_energy_eV_per_atom": -0.676, "energy_above_hull_meV_per_atom": 61, "band_gap_eV": 0.23, "gap_is_direct": false, "least_direct_gap_eV": 0.3, "density_g_per_cm3": 2.92, "volume_Å3_per_atom": 28.81, "magnetic_order": "antiferromagnetic", "kind_of_order_is_decided_in_this_method": true, "net_moment_μB_per_formula_unit": 0.0, "dimensions_of_bonding": 3, "is_polar": true, "nearest_neighbours_Å": {"Mn–Cl": 2.29, "Br–Cl": 2.39, "Ag–Cl": 2.45}, "neighbours": {"Ag": "6 Cl (2 at 2.45, 2 at 2.50 and 2 at 2.83 Å) [AgCl₆ octahedron, uneven bonds, angles 78 to 102°]", "Mn": "6 Cl (2 at 2.29, 2 at 2.43 and 2 at 2.50 Å) [MnCl₆ octahedron]", "Br": "2 Cl at 2.39 Å (176° apart)", "Cl1": "1 Mn at 2.43 Å and 1 Ag at 2.45 Å (Mn–Cl–Ag 91°)", "Cl2": "1 Br at 2.39 Å, 1 Mn at 2.50 Å (Br–Cl–Mn 114°) and 1 Ag at 2.83 Å", "Cl3": "1 Mn at 2.29 Å and 1 Ag at 2.50 Å (Mn–Cl–Ag 104°)"}, "shortest_distances_of_other_pairs_Å": {"Ag–Mn": 3.47}, "lowest_mixture_of_other_formulas": [{"formula": "MnCl3", "space_group": "P-1", "share_of_atoms": 0.444, "formation_energy_eV_per_atom": -1.253, "structure_is_by_analogy": true}, {"formula": "Ag3Cl5", "space_group": "C2/m", "share_of_atoms": 0.296, "formation_energy_eV_per_atom": -0.551, "structure_is_by_analogy": true}, {"formula": "BrCl", "space_group": "Cmcm", "share_of_atoms": 0.222, "formation_energy_eV_per_atom": -0.076, "structure_is_from": "the Materials Project"}, {"formula": "Cl2", "share_of_atoms": 0.037}], "energy_above_that_mixture_meV_per_atom": 61}, "structure": {"cell": {"a": 6.578, "b": 10.619, "c": 7.425, "beta": 90.67}, "sites": [["Ag", "2a", 0, 0, 0], ["Mn", "2a", 0, 0.3269, 0], ["Br", "2b", 0, 0.4907, 0.5], ["Cl", "4c", 0.1283, 0.1652, 0.7999], ["Cl", "4c", 0.1307, 0.4983, 0.8013], ["Cl", "4c", 0.198, 0.8328, 0.8425]], "relaxed_in": "r²SCAN+U+rVV10 (U = 1.7 eV on Mn)", "before_relaxation": {"source": "a calculated one from the Alexandria database", "space_group": "C2", "cell": {"a": 7.234, "b": 11.056, "c": 7.339, "beta": 90.78}, "sites": [["Ag", "2a", 0, 0, 0], ["Mn", "2a", 0, 0.3333, 0], ["Br", "2b", 0, 0.4878, 0.5], ["Cl", "4c", 0.0946, 0.1943, 0.8002], ["Cl", "4c", 0.1176, 0.4917, 0.8083], ["Cl", "4c", 0.2223, 0.8461, 0.8554]]}}, "notes_on_the_results": {"notes": ["Through its 6 Cl, Ag shares edges with 3 Mn. Through its 6 Cl, Mn shares edges with 3 Ag. That count leaves out Br.", "Occupations of the d shells' natural orbitals, out of 1 for each spin, with U = 1.7 eV on Mn: Mn, majority 1.00 × 2, 0.99 × 2, 0.64 and minority 0.22, 0.16, 0.06 × 2, 0.04.", "The electrons with a U may settle in several states, and this is the lowest that a search found in this cell.", "The crystal has moments on Ag, which has no U, and in our tests on such compounds so narrow a gap in r²SCAN+U+rVV10 was typically a seventh of HSE06's."]}, "run_times": {"relaxation_and_ground_state": ["The learned potential PET-OMat, first guess at the structure, which DFT may not use (9 atoms): 8 s on 4 vCPUs (Intel Xeon).", "r²SCAN+U+rVV10 single point, 13 runs (spin-polarised): from 12 s to 19 s (both of those: 9 atoms, 45 k-points) on 4 vCPUs (AMD EPYC), summing to 3.2 min.", "r²SCAN+U+rVV10 single point, 19 runs (spin-polarised): from 12 s (9 atoms, 90 k-points, light settings) to 1.8 min (9 atoms, 384 k-points) on 16 vCPUs (Intel Xeon), summing to 10 min.", "r²SCAN+U+rVV10 search for the lowest filling of the orbitals, 2 runs (spin-polarised, light settings): 12 s (9 atoms, 8 k-points) and 30 s (18 atoms, 9 k-points) on 4 vCPUs (AMD EPYC).", "r²SCAN+U+rVV10 relaxation, 2 runs (9 atoms, spin-polarised): 15 s (72 k-points, 2 steps) and 25 s (60 k-points, 10 steps) on 16 vCPUs (Intel Xeon).", "r²SCAN+U+rVV10 single point, 4 runs (spin-polarised, light settings): from 24 s (18 atoms, 36 k-points) to 2.8 min (36 atoms, 24 k-points) on 16 vCPUs (Intel Xeon), summing to 4.9 min.", "r²SCAN+U+rVV10 single point with band energies, 3 runs (18 atoms, 192 k-points, spin-polarised): from 80 s (bands at 25 k-points) to 2.2 min (bands at 88 k-points) on 16 vCPUs (Intel Xeon), summing to 5.3 min.", "Together these used 5.9 vCPU-hours."]}}